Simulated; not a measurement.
{"material": "amorphous Ge₂₇Te₇₃", "nominal_atomic_percent": {"Ge": 27.0, "Te": 73.0}, "how_its_cells_were_made": "A learned potential (a NEP) cooled 6 melts of about 100 atoms (starting temperature 1200 K) at 0.7 to 2.1 K/ps, under 0.3 GPa, and another, PET-MAD, annealed them. VASP, in r²SCAN+rVV10 without spin, then relaxed each glass's atoms and volume at 0 K. The melts were cooled under a load, which was chosen to bring six trial glasses near their measured densities. So fast a quench leaves more disorder than a real glass has, and the composition may really crystallise or unmix.", "cell": "Number 5 of 6. One cell's values scatter about the glass's.", "atoms_in_the_cell": {"Ge": 27, "Te": 73}, "structure": {"method": "A learned potential's quench, last relaxed in r²SCAN+rVV10 by our DFT code.", "cubic_cell_side_angstrom": 15.164, "positions_angstrom": {"Ge": [[12.34, 8.74, 9.07], [14.86, 14.15, 1.9], [0.16, 4.51, 10.82], [0.44, 1.29, 14.52], [10.81, 1.66, 10.05], [2.1, 1.33, 11.21], [4.7, 13.56, 12.06], [14.03, 10.43, 11.9], [5.04, 3.61, 5.27], [2.3, 8.9, 0.21], [3.57, 5.43, 14.32], [2.75, 12.0, 12.77], [3.09, 13.53, 8.17], [7.27, 5.97, 12.92], [14.49, 5.75, 7.43], [6.96, 11.43, 14.49], [12.81, 11.24, 8.79], [9.26, 14.61, 1.36], [1.34, 11.81, 4.34], [3.23, 6.08, 2.95], [14.5, 5.12, 14.39], [5.59, 11.45, 9.08], [12.77, 10.84, 15.06], [1.31, 14.22, 5.1], [9.64, 14.08, 8.01], [14.35, 5.81, 3.37], [9.83, 8.77, 6.56]], "Te": [[0.89, 14.67, 12.56], [10.82, 12.73, 9.97], [4.5, 4.25, 10.49], [5.67, 13.1, 6.99], [13.98, 3.06, 12.89], [1.81, 5.55, 8.26], [3.55, 10.86, 3.55], [4.38, 6.14, 5.3], [1.1, 7.54, 3.44], [12.49, 14.85, 10.7], [0.47, 2.26, 9.41], [12.13, 7.19, 3.02], [10.51, 3.39, 12.03], [4.76, 6.61, 12.0], [11.94, 2.74, 7.9], [7.72, 3.72, 11.59], [12.3, 6.45, 14.06], [14.55, 11.64, 2.63], [13.27, 12.19, 6.43], [6.03, 5.61, 8.31], [3.2, 2.87, 12.99], [7.98, 0.43, 13.32], [8.95, 7.87, 12.34], [2.54, 8.16, 8.77], [8.45, 0.71, 9.43], [14.07, 4.13, 5.38], [9.36, 13.24, 14.29], [14.76, 12.21, 10.16], [3.32, 12.45, 0.29], [7.33, 5.78, 2.58], [10.51, 11.24, 1.4], [6.87, 12.38, 11.16], [8.38, 12.4, 6.51], [3.49, 9.36, 6.14], [8.89, 0.74, 5.07], [7.1, 11.46, 2.12], [11.45, 2.63, 2.61], [7.01, 3.39, 7.0], [4.16, 0.15, 10.02], [5.55, 14.58, 14.33], [2.85, 3.58, 2.11], [3.71, 0.07, 4.9], [8.46, 9.07, 14.8], [11.57, 10.49, 12.73], [0.58, 14.37, 7.61], [9.49, 3.32, 4.45], [1.3, 6.79, 13.59], [6.88, 14.21, 2.4], [4.18, 9.77, 13.53], [14.62, 0.5, 4.01], [11.24, 10.6, 5.2], [7.48, 8.61, 5.44], [2.19, 14.76, 1.34], [7.85, 4.78, 0.06], [12.9, 5.07, 9.46], [13.45, 8.09, 6.57], [4.49, 7.45, 1.06], [5.55, 2.93, 2.8], [3.0, 2.31, 6.33], [3.02, 11.32, 9.7], [0.88, 10.38, 6.52], [6.47, 9.02, 8.67], [9.71, 1.86, 0.55], [11.1, 13.52, 2.85], [11.32, 0.17, 6.43], [9.32, 9.04, 9.11], [11.11, 6.49, 6.13], [8.63, 8.28, 2.9], [14.9, 3.95, 1.56], [13.34, 15.03, 0.05], [14.34, 8.14, 10.71], [13.43, 8.21, 0.69], [0.25, 11.14, 13.97]]}}, "density": {"method": "The volume that VASP's r²SCAN+rVV10 gave after the learned potential's quench.", "known_error": "It was about 4% under the measured density in 32 chalcogenide glasses and films.", "g_per_cm3": 5.37}, "thermal_conductivity": {"method": "Calculated by the harmonic theory of Allen and Feldman, in r²SCAN+rVV10 without spin, by our plane-wave PAW DFT code. That relaxed the cell's atoms again at its volume, to 0.003 eV/Å, and found its force constants by perturbation theory, at 300 eV and Γ. They were interpolated to 4×4×4 wavevectors. The long-ranged forces of the Born charges are left out in this cell, where the filled and empty levels at that k-point, which may be a defect's, lie within 0.5 eV, and the levels there are smeared by 0.05 eV. A mode's diffusivity sums its couplings to the others by the heat flux, and we gave that sum's delta function a Gaussian's standard deviation of 0.27 meV, which is four spacings of the lower half of the modes. The modes have Bose–Einstein statistics, and the structure is frozen at every temperature. Anharmonicity, the long free paths of sound waves, any electrons' heat and a film's interfaces are left out.", "known_error": "It usually reads low, and it failed its check on changes. For about 35 chalcogenide glasses and films at room temperature, it gave a median of about 0.75 of the measured value, and 0.6 to 1.15 for eight in ten. Most bulk selenides read about 0.7, as did Ge₂Sb₂Te₅, the best-measured film, while one laboratory's films and two Te-rich glasses mostly read high. It followed the changes among bulk Ge–Ga–Se glasses, but among like tellurides it did worse than assuming none. Other temperatures are unchecked, and many such glasses soften or crystallise below 600 K.", "cautions": ["Some of these results are doubtful; see the notes after them."], "at_300_k_w_per_m_k": 0.136, "along_x_y_and_z_at_300_k_w_per_m_k": [0.128, 0.133, 0.146], "by_temperature_w_per_m_k": {"100 K": 0.129, "150 K": 0.133, "200 K": 0.135, "250 K": 0.135, "300 K": 0.136, "400 K": 0.136, "500 K": 0.136, "600 K": 0.136}, "notes_on_the_results": {"cautions": ["In this cell, some interpolated modes away from Γ are imaginary, and are left out."]}}, "notes_on_the_results": {"remarks": ["1 of the 6 melts showed Bragg peaks at first, and ended amorphous only when cooled again, faster."]}, "run_times": ["r²SCAN+rVV10 relaxation, perturbation theory and Allen–Feldman sums in our DFT code (100 atoms): 2,942 s on 16 vCPUs (AMD EPYC)."]}